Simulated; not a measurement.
{"formula": "K6Au2HgO", "space_group": "C2/m", "property": "electric field gradients and quadrupole couplings", "method": {"name": "r²SCAN", "program": "dft", "known_error": "These runs use's own PAW data, which differ from the ground state's."}, "notes": ["The gradients are for atoms at rest. Vzz is the tensor's principal value of largest size. A coupling is the size of eQVzz/h, for the isotope's tabulated quadrupole moment Q (Stone, IAEA, INDC(NDS)-0833, 2021). A site's number counts its element's sites in the structure's order.", "Spin–orbit coupling is left out, which can move the gradients at and beside Au and Hg. In our tests it moved some heavy elements' by next to nothing, and Bi's in Bi₂Se₃ by over half.", "We haven't compared a gradient at Hg with measurement, so the known error doesn't cover it."], "caution": "Some of these results are doubtful; see the notes after them.", "values": {"sites": {"K1": {"Vzz_1e21_V_per_m2": -4.33, "asymmetry": 0.95, "isotope": "39K", "quadrupole_coupling_size_MHz": 6.31, "highest_NQR_line_MHz": 3.6}, "K2": {"Vzz_1e21_V_per_m2": -3.42, "asymmetry": 0.32, "isotope": "39K", "quadrupole_coupling_size_MHz": 4.99, "highest_NQR_line_MHz": 2.54}, "Au": {"Vzz_1e21_V_per_m2": -10.8, "asymmetry": 0.51, "Vzz_axis": "towards a neighbouring Hg", "isotope": "197Au", "quadrupole_coupling_size_MHz": 143, "highest_NQR_line_MHz": 74.7}, "Hg": {"Vzz_1e21_V_per_m2": -20.9, "asymmetry": 0.35, "isotope": "201Hg", "quadrupole_coupling_size_MHz": 196, "highest_NQR_line_MHz": 100.0}, "O": {"Vzz_1e21_V_per_m2": 2.45, "asymmetry": 0.59, "isotope": "17O", "quadrupole_coupling_size_MHz": 1.52, "highest_NQR_line_MHz": 0.43}}}, "structure": {"cell": {"a": 9.043, "b": 9.849, "c": 8.36, "beta": 114.13}, "sites": [["K", "4i", 0.2048, 0, 0.4467], ["K", "8j", 0.0623, 0.33, 0.7759], ["Au", "4i", 0.2203, 0, 0.8385], ["Hg", "2a", 0, 0, 0], ["O", "2d", 0, 0.5, 0.5]], "relaxed_in": "r²SCAN", "starting_structure": "a calculated one from the Alexandria database"}, "ground_state": {"method": "r²SCAN", "program": "dft", "energy_above_hull_meV_per_atom": 36, "magnetic_order": "none"}, "notes_on_the_results": {"notes": ["By Löwdin's projections in the DFT code, Au's d orbitals hold 9.92 electrons, and dxy + dx²−y² − (dxz + dyz)/2 − dz² is +0.02, with z along the axis of Vzz. These counts move charge from anions to cations, so they compare only between sites with like neighbours, and to about 0.03 electron. A positive imbalance makes Vzz more positive, but uneven p orbitals, which aren't counted, often outweigh it.", "The gradient at Au is less sure than the known error says. Those of linear gold(I) were 11 to 38% too small, and those of square-planar gold(III) up to 1.9 mm/s off, most of all where the measured one is near zero.", "At K1, K2, Hg and O, a coarser mesh of k-points may change the gradient by up to a quarter, or by 0.04 × 10²¹ V/m² where it is small.", "Where the asymmetry is near 1, Vzz's sign and axis say little."]}, "run_times": {"this_property": ["r²SCAN single point with electric field gradients (10 atoms, 1,215 k-points): 2.0 min on 16 vCPUs (Intel Xeon).", "r²SCAN single point with electric field gradients on a coarser k-mesh as a check (10 atoms, 700 k-points): 5.2 min on 4 vCPUs (Intel Xeon).", "r²SCAN single point (10 atoms, 288 k-points): 22 s on 16 vCPUs (Intel Xeon).", "Together these used 58 vCPU-minutes."]}}